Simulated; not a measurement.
{"formula": "Li2Pr2Ge3", "space_group": "Cmcm", "property": "Bader charges", "method": {"name": "r²SCAN, with Bader's analysis of the density", "program": "our DFT code", "known_error": "In our tests on ten compounds of lanthanides with 4f in the core, our DFT code's charge on the lanthanide was 0.03 to 0.08 e higher than VASP's, and no other element's differed by more."}, "notes": ["Sites are numbered by element in the order of the structure's list, and are given only where an element's atoms differ by 0.05 e or more.", "A Bader charge is not an oxidation state: in a salt it's usually smaller, and in an alloy it also counts how the atoms share the space.", "Our own script averages the atoms' charges, and gives any maximum of the density on a bond between two like atoms of a non-metal or metalloid to those atoms.", "Electrons between the atoms, as in an electride, count as an atom's unless the density has a maximum there.", "The remaining notes are on the crystal's structure and ground state.", "Pr is calculated as trivalent, with its 4f electrons held in the core, so their moment and levels are left out. Its PAW file is pslibrary's, regenerated with an added f projector that was set by agreement with VASP."], "values": {"mean_charges_e": {"Li": 0.84, "Pr": 1.41, "Ge": -1.5}, "charges_of_unlike_sites_e": {"Pr1": 1.37, "Pr2": 1.45, "Ge1": -2.24, "Ge2": -1.13}, "mean_basin_volumes_Å3": {"Li": 3.5, "Pr": 22.8, "Ge": 31.4}}, "structure": {"cell": {"a": 4.476, "b": 18.832, "c": 6.97}, "sites": [["Li", "8f", 0, 0.1904, 0.0616], ["Pr", "4c", 0, 0.3415, 0.25], ["Pr", "4c", 0, 0.5526, 0.25], ["Ge", "4c", 0, 0.72, 0.25], ["Ge", "8f", 0, 0.061, 0.5693]], "relaxed_in": "r²SCAN", "starting_structure": "a measured one from the Crystallography Open Database"}, "ground_state": {"method": "r²SCAN", "program": "our DFT code", "energy_above_hull_meV_per_atom": 0, "magnetic_order_without_4f_moments": "none"}, "run_times": {"this_property": ["Our DFT code, r²SCAN single point with Bader charges (14 atoms, 360 k-points): 18 s on 16 vCPUs (AMD EPYC)."]}}